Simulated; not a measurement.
{"material": "amorphous Zr₀.₇Si₀.₃O₂ on 4H-SiC", "family": "amorphous insulators on GaN and silicon carbide", "design": {"channel": "4H-SiC", "host": "Zr", "guest": "Si", "share": 0.3, "nitrogen": 0}, "what": "one cell of amorphous Zr₀.₇Si₀.₃O₂", "formula": "Zr24O68Si10", "method": "Quenched from the melt with the learned potential PET-MAD, which also gave the vibrations, and relaxed with its cell in r²SCAN (our DFT code). The gap with vibrations is from one snapshot, so its difference from the gap at rest is noisy. A gap is at Γ. It passes over one filled level for every 20 anions, and up to as many empty ones that are spread over fewer than ten atoms. The optical permittivity is from r²SCAN in VASP.", "check_against_measurements": {"summary": "Barriers for holes were compared with 18 photoemission values from three groups, mostly of simple oxides on GaN. A change of insulator within one group's values was 0.63 eV off, against 1.03 eV for predicting no change, but among the metal oxides alone it was hardly better than predicting no change. Barriers for electrons failed the same check (1.6 eV off, no better than no change), and oxynitrides, the interface's own dipole and the other properties are unchecked.", "properties": {"barrier for holes": {"bar": "missed, with an error in a change of 0.63 eV, where 0.5 was allowed and predicting no change gives 1.03", "least_change_taken_as_resolved": "0.65 eV"}}, "failed": {"barrier for electrons": "an error in a change of 1.63 eV, against a bar of 0.50 and 1.60 for predicting no change"}}, "known_limit": "Against 12 measured cases on GaN and SiC, ten of this method's conduction edges were within about 0.8 eV, as often high as low. MgO's was about 3 eV too low, and that of an oxide of Al and Ti 1.5 eV too high. So a change in the barrier for electrons between insulators was no better than predicting none.", "caveats": ["By our own rule, a cell is partly crystallised if its cations' strongest Bragg peak is over half a perfect crystal's. Glassy ones have 0.15 to 0.4 of it, and some lie between.", "The hybrid's gaps of these glasses can miss those of real films by about 2 eV either way. Silica's is 9.9 eV against a measured 8.9 (Afanas'ev and Stesmans, 2000), and MgO's barriers on GaN are 2.3 eV for holes and 0.1 for electrons, against a measured 1.2 and 2.8 (Supardan and colleagues, 2019)."], "quench_ps": 13.8, "partly_crystallised": false, "density_g_cm3": 4.265, "optical_permittivity_zz": 3.735, "gap_ev": {"r2scan": 4.563, "hse06": 5.677, "dielectric_dependent_pbe0": 6.624, "dielectric_dependent_pbe0_with_vibrations": 6.357}, "cations": {"Si": {"anions_around": 4.0, "median_bond_angstrom": 1.628}, "Zr": {"anions_around": 6.25, "median_bond_angstrom": 2.126}}, "largest_force_left_ev_angstrom": 0.052, "structure_from_learned_potential": {"lattice_angstrom": [[11.155, 0.0, 0.0], [0.0, 11.155, 0.0], [0.0, 0.0, 11.155]], "sites_fractional": [["Si", 0.9762, 0.1537, 0.285], ["Si", 0.8991, 0.9129, 0.8994], ["O", 0.4098, 0.7082, 0.7936], ["O", 0.9378, 0.884, 0.0394], ["Zr", 0.2847, 0.1335, 0.2856], ["O", 0.5029, 0.7674, 0.2652], ["O", 0.3885, 0.4672, 0.846], ["Zr", 0.4825, 0.3562, 0.214], ["O", 0.1808, 0.4363, 0.4612], ["O", 0.679, 0.2097, 0.8668], ["Si", 0.4465, 0.8799, 0.3359], ["O", 0.6898, 0.9852, 0.1881], ["O", 0.9872, 0.1997, 0.4231], ["Zr", 0.4067, 0.6482, 0.1693], ["Zr", 0.09, 0.5606, 0.5707], ["Zr", 0.6016, 0.9988, 0.5874], ["O", 0.8259, 0.4756, 0.2219], ["O", 0.6321, 0.989, 0.7822], ["O", 0.0362, 0.098, 0.6169], ["O", 0.549, 0.5325, 0.1508], ["Si", 0.3711, 0.1373, 0.7387], ["O", 0.587, 0.6734, 0.9465], ["O", 0.7199, 0.1083, 0.4513], ["O", 0.2818, 0.3556, 0.2366], ["O", 0.4705, 0.1091, 0.6385], ["O", 0.1622, 0.9769, 0.0262], ["O", 0.5437, 0.9653, 0.4067], ["O", 0.965, 0.6093, 0.4445], ["Si", 0.7357, 0.3395, 0.8949], ["O", 0.1079, 0.5012, 0.8861], ["Zr", 0.7034, 0.5791, 0.0394], ["Zr", 0.8867, 0.0392, 0.5242], ["O", 0.0617, 0.7825, 0.2581], ["Zr", 0.1466, 0.1678, 0.0251], ["Zr", 0.1318, 0.4677, 0.0709], ["O", 0.8038, 0.8132, 0.85], ["O", 0.2955, 0.7951, 0.1162], ["O", 0.6644, 0.2874, 0.2323], ["O", 0.9089, 0.6604, 0.6793], ["Zr", 0.0322, 0.3418, 0.8346], ["Zr", 0.8298, 0.8807, 0.197], ["O", 0.2118, 0.6223, 0.6899], ["O", 0.4946, 0.425, 0.3753], ["O", 0.8584, 0.3477, 0.8199], ["Zr", 0.1323, 0.2465, 0.5431], ["O", 0.4915, 0.9024, 0.9666], ["O", 0.5003, 0.8565, 0.6444], ["O", 0.1906, 0.6861, 0.4866], ["O", 0.6769, 0.676, 0.7306], ["O", 0.1677, 0.7564, 0.9108], ["Zr", 0.1443, 0.0101, 0.7398], ["O", 0.3938, 0.9737, 0.2346], ["Zr", 0.1131, 0.7975, 0.0724], ["Zr", 0.5731, 0.5194, 0.4959], ["O", 0.0794, 0.1642, 0.8559], ["O", 0.2877, 0.5622, 0.0461], ["Zr", 0.3491, 0.9599, 0.0487], ["O", 0.7593, 0.8968, 0.5605], ["O", 0.6051, 0.4352, 0.646], ["Zr", 0.9395, 0.623, 0.2563], ["O", 0.7069, 0.6273, 0.4642], ["O", 0.8422, 0.7751, 0.3366], ["O", 0.0918, 0.4875, 0.2565], ["O", 0.0313, 0.3219, 0.0277], ["O", 0.7674, 0.3651, 0.0379], ["O", 0.3135, 0.1352, 0.0934], ["O", 0.4677, 0.1871, 0.2883], ["Si", 0.8137, 0.6755, 0.7908], ["Zr", 0.1368, 0.8487, 0.4197], ["Zr", 0.3372, 0.7523, 0.6055], ["O", 0.2631, 0.2191, 0.4368], ["O", 0.2127, 0.8892, 0.625], ["O", 0.4224, 0.2404, 0.8246], ["O", 0.3487, 0.8327, 0.4314], ["O", 0.2426, 0.3211, 0.9611], ["O", 0.4663, 0.3337, 0.0363], ["O", 0.0086, 0.9183, 0.8092], ["O", 0.828, 0.0392, 0.9062], ["O", 0.188, 0.0023, 0.358], ["O", 0.244, 0.1755, 0.6743], ["Zr", 0.8328, 0.7354, 0.5168], ["Si", 0.2219, 0.4613, 0.3225], ["Si", 0.7906, 0.3413, 0.1806], ["Zr", 0.6291, 0.1064, 0.3017], ["O", 0.3108, 0.5753, 0.2978], ["O", 0.3157, 0.03, 0.8269], ["O", 0.786, 0.1048, 0.6717], ["O", 0.0324, 0.6246, 0.0898], ["O", 0.9811, 0.8806, 0.5067], ["O", 0.8287, 0.5888, 0.9033], ["Zr", 0.2563, 0.6153, 0.863], ["Si", 0.7348, 0.0903, 0.8067], ["O", 0.7976, 0.7031, 0.1333], ["O", 0.882, 0.2351, 0.2108], ["Si", 0.3829, 0.3394, 0.9214], ["O", 0.453, 0.6072, 0.5904], ["Zr", 0.5387, 0.5449, 0.7673], ["Zr", 0.5604, 0.8212, 0.8272], ["O", 0.9176, 0.0201, 0.2994], ["O", 0.0717, 0.386, 0.6569], ["O", 0.1009, 0.1635, 0.2093], ["O", 0.6399, 0.447, 0.8846]]}, "structure_after_r2scan": {"lattice_angstrom": [[10.974, 0.02, 0.073], [0.02, 11.202, 0.06], [0.073, 0.06, 11.27]], "sites_fractional": [["Si", 0.9748, 0.1519, 0.2876], ["Si", 0.8945, 0.9128, 0.899], ["O", 0.4158, 0.7028, 0.7943], ["O", 0.9335, 0.8808, 0.0362], ["Zr", 0.283, 0.1293, 0.2873], ["O", 0.5038, 0.766, 0.2646], ["O", 0.3889, 0.466, 0.8436], ["Zr", 0.4801, 0.3554, 0.2113], ["O", 0.1802, 0.4392, 0.4596], ["O", 0.678, 0.212, 0.8639], ["Si", 0.4467, 0.878, 0.335], ["O", 0.69, 0.987, 0.1897], ["O", 0.9858, 0.1977, 0.4235], ["Zr", 0.4099, 0.6502, 0.1643], ["Zr", 0.0882, 0.5612, 0.5732], ["Zr", 0.5982, 0.9963, 0.5855], ["O", 0.8267, 0.4726, 0.218], ["O", 0.6293, 0.9908, 0.7782], ["O", 0.0419, 0.0963, 0.6149], ["O", 0.5499, 0.5288, 0.1512], ["Si", 0.3732, 0.1428, 0.7399], ["O", 0.5894, 0.6857, 0.9637], ["O", 0.7194, 0.1064, 0.4542], ["O", 0.2769, 0.3617, 0.2311], ["O", 0.4697, 0.111, 0.6367], ["O", 0.1621, 0.9775, 0.0275], ["O", 0.5433, 0.9639, 0.4047], ["O", 0.9668, 0.6136, 0.4434], ["Si", 0.7351, 0.3403, 0.8951], ["O", 0.1093, 0.5015, 0.8911], ["Zr", 0.7051, 0.582, 0.0412], ["Zr", 0.8885, 0.0384, 0.5279], ["O", 0.0539, 0.7869, 0.2517], ["Zr", 0.1461, 0.1677, 0.0271], ["Zr", 0.1341, 0.4666, 0.0739], ["O", 0.8006, 0.8136, 0.8457], ["O", 0.2965, 0.7958, 0.112], ["O", 0.663, 0.2893, 0.2343], ["O", 0.9104, 0.6596, 0.6786], ["Zr", 0.0383, 0.3428, 0.8367], ["Zr", 0.8309, 0.8807, 0.1995], ["O", 0.2136, 0.6177, 0.6904], ["O", 0.4833, 0.4247, 0.3709], ["O", 0.8621, 0.3496, 0.823], ["Zr", 0.1327, 0.2479, 0.5434], ["O", 0.4927, 0.9055, 0.9629], ["O", 0.5018, 0.8539, 0.6443], ["O", 0.1888, 0.6901, 0.4922], ["O", 0.6764, 0.6708, 0.737], ["O", 0.168, 0.7578, 0.9076], ["Zr", 0.1459, 0.0133, 0.7435], ["O", 0.3911, 0.9706, 0.2349], ["Zr", 0.1125, 0.7966, 0.0672], ["Zr", 0.5701, 0.5127, 0.4893], ["O", 0.0778, 0.1644, 0.8607], ["O", 0.2911, 0.5634, 0.0434], ["Zr", 0.3513, 0.9624, 0.0496], ["O", 0.7602, 0.8964, 0.5656], ["O", 0.603, 0.4272, 0.6379], ["Zr", 0.9364, 0.6213, 0.2559], ["O", 0.7083, 0.6206, 0.4678], ["O", 0.8343, 0.7765, 0.339], ["O", 0.0864, 0.4879, 0.2576], ["O", 0.032, 0.3226, 0.0309], ["O", 0.7646, 0.3603, 0.0371], ["O", 0.3141, 0.1361, 0.0954], ["O", 0.4671, 0.1849, 0.2854], ["Si", 0.8162, 0.6747, 0.792], ["Zr", 0.1326, 0.8426, 0.4086], ["Zr", 0.3369, 0.7534, 0.6057], ["O", 0.2624, 0.2194, 0.4338], ["O", 0.2225, 0.8894, 0.642], ["O", 0.4298, 0.2435, 0.8224], ["O", 0.347, 0.8313, 0.431], ["O", 0.2433, 0.3189, 0.9578], ["O", 0.4686, 0.3341, 0.0343], ["O", 0.0074, 0.9205, 0.8105], ["O", 0.8205, 0.0372, 0.9076], ["O", 0.1855, 0.001, 0.3643], ["O", 0.2449, 0.1841, 0.6772], ["Zr", 0.831, 0.7354, 0.5159], ["Si", 0.2194, 0.4652, 0.321], ["Si", 0.7906, 0.3398, 0.1778], ["Zr", 0.6325, 0.1077, 0.3035], ["O", 0.3059, 0.5811, 0.2924], ["O", 0.3165, 0.0383, 0.8301], ["O", 0.7933, 0.1063, 0.6744], ["O", 0.035, 0.6246, 0.0921], ["O", 0.9831, 0.8788, 0.5056], ["O", 0.8344, 0.5923, 0.9062], ["Zr", 0.2575, 0.6156, 0.862], ["Si", 0.7323, 0.0914, 0.8051], ["O", 0.7999, 0.7008, 0.1387], ["O", 0.8799, 0.2316, 0.2115], ["Si", 0.3862, 0.3393, 0.9197], ["O", 0.4561, 0.6049, 0.5879], ["Zr", 0.5389, 0.5385, 0.7557], ["Zr", 0.563, 0.8197, 0.8285], ["O", 0.9171, 0.0186, 0.3005], ["O", 0.0715, 0.3868, 0.6581], ["O", 0.1014, 0.1613, 0.2112], ["O", 0.6422, 0.4512, 0.8805]]}, "run_times": ["r²SCAN and HSE06 on the channel's crystal in our DFT code (8 atoms): 8 s on 16 vCPUs (Intel Xeon).", "melt, quench and vibrations of the glass with PET-MAD, 6 runs (102 atoms): 1,764 to 1,959 s each on 4 vCPUs (AMD EPYC).", "r²SCAN relaxation of the glass in our DFT code, 6 runs (102 atoms): 129 to 312 s each on 16 vCPUs (AMD EPYC, Intel Xeon).", "levels of the glass in our DFT code, once with HSE06 and twice with dielectric-dependent PBE0, 6 runs (102 atoms): 191 to 314 s each on 16 vCPUs (AMD EPYC, Intel Xeon).", "melt and quench of the insulator on the channel with PET-MAD, 10 runs (279 atoms): 809 to 1,711 s each on 16 vCPUs (AMD EPYC, Intel Xeon).", "r²SCAN relaxation of the stack in our DFT code, 10 runs (375 atoms): 168 to 806 s each on 16 vCPUs (AMD EPYC, Intel Xeon)."]}